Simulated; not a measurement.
{"formula": "MnF2", "space_group": "P4_2/mnm", "property": "the elastic constants, and the bulk, shear and Young's moduli", "method": {"name": "small strains, starting from the crystal as relaxed in rev-vdW-DF2", "program": "VASP 6.6.1", "run_in": "rev-vdW-DF2", "as_run": ["VASP strained the relaxed crystal, in rev-vdW-DF2."], "in_general": "The cell is strained slightly along each independent direction, its atoms are relaxed, and the elastic constants are read from the stresses, in the ground state's own method and magnetic order. The moduli are Hill's means for a dense polycrystal at 0 K. They say how a perfect crystal gives at first, and nothing of when it yields or breaks. Our DFT code, VASP or ABINIT gives the forces and stresses, and our own scripts fit the constants to them. Outside our DFT code they also relax the atoms, and they correct VASP's stress for its cutoff."}, "notes": ["VASP strained the relaxed crystal, in rev-vdW-DF2."], "caution": "Some of these results are doubtful; see the notes after them.", "structure": {"cell": {"a": 4.888, "c": 3.307}, "sites": [["Mn", "2a", 0, 0, 0], ["F", "4f", 0.3033, 0.3033, 0]], "relaxed_in": "rev-vdW-DF2", "starting_structure": "a measured one from the Crystallography Open Database"}, "values": {"bulk_modulus_in_GPa": 90, "shear_modulus_in_GPa": 27, "Young's_modulus_in_GPa": 73}, "notes_on_the_results": {"notes": ["Elastic constants in GPa (atoms relaxed under strains of about 1%, x along a and y in the plane of a and b): C₁₁ = 102, C₁₂ = 82.8, C₁₃ = 73.6, C₃₃ = 155, C₄₄ = 25.8, C₆₆ = 65.7.", "A polycrystal, by Hill's mean: bulk modulus 89.8 GPa, shear modulus 26.9 GPa, Young's modulus 73.4 GPa, Poisson's ratio 0.36. The crystal is so anisotropic that the mean is only a rough guide, since Reuss's and Voigt's bounds put the shear modulus between 21.8 and 32.0 GPa."]}, "run_times": {"this_calculation": ["The learned potential PET-OMat, finite-difference Hessian to precondition DFT's relaxation, 5 runs (6 atoms): 9 to 15 s each on 4 vCPUs (AMD EPYC), summing to 62 s.", "VASP, rev-vdW-DF2 relaxation in a fixed cell for the elastic constants, 5 runs (6 atoms, 216 k-points, spin-polarised, 3 steps): 84 s to 4.5 min each on 16 vCPUs, summing to 14 min.", "Together these used 3.8 vCPU-hours."]}}